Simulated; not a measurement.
{"formula": "Tl2SnS3", "space_group": "Cmcm", "property": "relaxed structure and ground state", "method": {"name": "BLYP", "program": "dft", "in_general": "The crystal is relaxed with density functional theory in a plane-wave PAW code, using BLYP, a GGA functional, with spin. DFT starts from a learned potential's guess (PET-MAD or PET-OMat) where that lies near the starting structure, and from the starting structure too where the guess goes far. A few collinear magnetic orders are tried wherever a moment survives, and the relaxation keeps the starting symmetry unless such an order lowers it. All this is at 0 K, for perfectly ordered crystals, without zero-point energy, spin–orbit coupling, a Hubbard U or long-range dispersion forces.", "caveats": ["Spin–orbit coupling, which is left out, may narrow this gap. In our tests on 202 insulators with thallium, pooled over methods from PBE and r²SCAN to hybrids and G₀W₀, it took 0.15 eV off the gap in the median, and up to 1.0."]}, "structure": {"cell": {"a": 4.025, "b": 26.283, "c": 7.886}, "sites": [["Tl", "4c", 0, 0.0308, 0.25], ["Tl", "4c", 0, 0.8453, 0.25], ["Sn", "4c", 0, 0.6552, 0.25], ["S", "4c", 0, 0.2136, 0.25], ["S", "8f", 0, 0.4027, 0.5104]], "relaxed_in": "BLYP", "starting_structure": "a measured one from the Crystallography Open Database", "before_relaxation": {"space_group": "C2/m", "cell": {"a": 23.052, "b": 3.837, "c": 7.386, "beta": 94.04}, "sites": [["Tl", "4i", 0.0059, 0, 0.2525], ["Tl", "4i", 0.1636, 0, 0.7875], ["Sn", "4i", 0.3509, 0, 0.7188], ["S", "4i", 0.2141, 0, 0.288], ["S", "4i", 0.4106, 0, 0.472], ["S", "4i", 0.413, 0, 0.9884]]}}, "values": {"volume_Å3_per_atom": 34.76, "density_g_per_cm3": 4.97, "formation_energy_eV_per_atom": -0.434, "band_gap_eV": 1.03, "least_direct_gap_eV": 1.03, "magnetic_order": "none"}, "measured": ["The calculation began from the structure of COD 1540278 (Monatshefte für Chemie 115, 1133, 1984)."], "notes_on_the_results": {"notes": ["Relaxed Tl₂SnS₃: space group Cmcm, 12 atoms in the primitive cell, 34.76 Å³ per atom, 4.97 g/cm³", "The crystal began in space group C2/m with 12 atoms in the primitive cell, and ended within 0.03 Å of this higher symmetry.", "Neighbours: Tl1 has 4 S at 3.27 Å [TlS₄, all to one side, with angles of 71, 76 and 115°]. Tl2 has 4 S at 3.25 Å [TlS₄, all to one side, with angles of 77, 78 and 125°]. Sn has 4 S (2 at 2.43 and 2 at 2.53 Å) [SnS₄ tetrahedron, angles 102 to 112°]. S1 has 2 Sn at 2.53 Å (105° apart). S2 has 1 Sn at 2.43 Å and 4 Tl (2 at 3.25 and 2 at 3.27 Å). The shortest Tl–Sn distance is 3.84 Å.", "The strongest bonds, judged by their lengths, form layers, and the shortest contact between those is Tl–S at 4.00 Å.", "DFT ends in this structure from a learned potential's guess, which lay near the starting structure.", "Formation energy: −0.434 eV per atom, from hcp Tl (space group P6_3/mmc), grey Sn (space group Fd-3m) and orthorhombic S₈ (space group Fddd).", "Magnetism: no moments survive from a start with parallel spins.", "Band gap (BLYP): 1.03 eV, direct, at Γ. Spin–orbit coupling, which is left out, may narrow this gap. In our tests on 202 insulators with thallium, pooled over methods from PBE and r²SCAN to hybrids and G₀W₀, it took 0.15 eV off the gap in the median, and up to 1.0."]}, "run_times": {"this_calculation": ["BLYP single point (12 atoms, 36 k-points, spin-polarised): 8 s on 4 vCPUs (AMD EPYC).", "BLYP relaxation, 3 runs (12 atoms): from 8 s (60 k-points, 2 steps) to 13 s (60 k-points, 13 steps) on 16 vCPUs, summing to 30 s.", "BLYP single point with band energies, 2 runs (12 atoms, 36 k-points): 5 s (bands at 5 k-points) and 10 s (bands at 52 k-points) on 4 vCPUs (AMD EPYC).", "Together these used 9.5 vCPU-minutes."]}}